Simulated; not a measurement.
{"formula": "K3ScGe2O7", "space_group": "P6_3/mmc", "property": "electric field gradients and quadrupole couplings", "method": {"name": "r²SCAN", "program": "dft", "known_error": "In our tests on 74 crystals, 83 quadrupole couplings of various elements lay typically 10% from the measured ones, and within 25% four times in five, though small ones can be far off."}, "notes": ["The gradients are for atoms at rest. Vzz is the tensor's principal value of largest size. A coupling is the size of eQVzz/h, for the isotope's tabulated quadrupole moment Q (Stone, IAEA, INDC(NDS)-0833, 2021). A site's number counts its element's sites in the structure's order.", "The remaining notes are on the crystal's structure and ground state.", "The gap in r²SCAN is typically 20 to 30% too narrow, by our tests."], "structure": {"cell": {"a": 5.767, "c": 14.32}, "sites": [["K", "2b", 0, 0, 0.25], ["K", "4f", "1/3", "2/3", 0.5879], ["Sc", "2a", 0, 0, 0], ["Ge", "4f", "1/3", "2/3", 0.1263], ["O", "2c", "1/3", "2/3", 0.25], ["O", "12k", 0.1676, 0.3352, 0.0897]], "relaxed_in": "r²SCAN", "starting_structure": "a guess, made by putting other elements into another crystal's structure, and relaxing or resizing it with learned potentials"}, "values": {"sites": {"K1": {"Vzz_1e21_V_per_m2": -4.54, "asymmetry": 0.0, "isotope": "39K", "quadrupole_coupling_size_MHz": 6.61, "highest_NQR_line_MHz": 3.31}, "K2": {"Vzz_1e21_V_per_m2": 4.35, "asymmetry": 0.0, "isotope": "39K", "quadrupole_coupling_size_MHz": 6.35, "highest_NQR_line_MHz": 3.17}, "Sc": {"Vzz_1e21_V_per_m2": -0.49, "asymmetry": 0.0, "Vzz_axis": "along c", "isotope": "45Sc", "quadrupole_coupling_size_MHz": 2.63, "highest_NQR_line_MHz": 0.563}, "Ge": {"Vzz_1e21_V_per_m2": 7.45, "asymmetry": 0.0, "isotope": "73Ge", "quadrupole_coupling_size_MHz": 35.3, "highest_NQR_line_MHz": 5.89}, "O1": {"Vzz_1e21_V_per_m2": 13.0, "asymmetry": 0.0, "isotope": "17O", "quadrupole_coupling_size_MHz": 8.04, "highest_NQR_line_MHz": 2.41}, "O2": {"Vzz_1e21_V_per_m2": 9.11, "asymmetry": 0.07, "isotope": "17O", "quadrupole_coupling_size_MHz": 5.64, "highest_NQR_line_MHz": 1.69}}}, "ground_state": {"method": "r²SCAN", "program": "dft", "energy_above_hull_meV_per_atom": 0, "magnetic_order": "none"}, "run_times": {"this_property": ["r²SCAN single point with electric field gradients (26 atoms, 147 k-points): 37 s on 4 vCPUs (Intel Xeon)."]}}